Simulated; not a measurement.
{"formula": "Sr2Zn2As3", "space_group": "C2/m", "property": "point defect", "of": {"defect": "Ge on As's site", "site": ["As", "4i", 0.109, 0, 0.9563]}, "method": {"name": "r²SCAN supercell at one k-point, searched from several starting structures in PBEsol, corrected for its size, and set against HSE06's band edges", "program": "VASP 6.6.1, with our DFT code for the band edges and the permittivity, and pydefect 0.10.1 for the correction", "known_error": "Twenty-four acceptors' levels were 0.26 eV from measured ones on average, and mostly too deep; formation energies were 0.5 eV off for Schottky and Frenkel pairs, nearly all in halides, and a like calculation of neutral oxygen vacancies was 0.8 eV off."}, "notes": ["Only the nearest neighbours are listed, so longer bonds may be left out."], "caution": "Some of these results are doubtful; see the notes after them.", "structure": {"cell": {"a": 16.28, "b": 4.28, "c": 11.967, "beta": 126.31}, "sites": [["Sr", "4i", 0.1069, 0, 0.4505], ["Sr", "4i", 0.2337, 0, 0.8369], ["Zn", "4i", 0.0879, 0, 0.1493], ["Zn", "4i", 0.4618, 0, 0.187], ["As", "4i", 0.109, 0, 0.9563], ["As", "4i", 0.3498, 0, 0.7059], ["As", "4i", 0.4252, 0, 0.3751]], "relaxed_in": "r²SCAN", "starting_structure": "a measured one from the Crystallography Open Database"}, "values": {"host_band_gap_eV": 0.65, "stable_charges": [0, -1], "transition_levels": [{"charges": "0/-1", "above_valence_band_eV": 0.02, "below_conduction_band_eV": 0.64, "kind": "shallow acceptor"}], "formation_energy_with_fermi_level_at_valence_band_top_eV": {"0": 1.41, "-1": 1.42}, "formation_energy_with_fermi_level_in_mid_gap_eV": 1.1, "growth_for_these_energies": {"favours_the_defect": "most", "chemical_potentials_from_elements_at_0_K_eV": {"Ge": -0.27, "As": -0.34}, "in_equilibrium_with": ["solid Sr₂ZnAs₂ (structure by analogy)", "solid SrZn₂As₂ from the Materials Project", "solid Sr₄GeAs₄ from the Materials Project"]}}, "ground_state": {"method": "r²SCAN", "program": "our DFT code", "energy_above_hull_meV_per_atom": 0, "magnetic_order": "none"}, "notes_on_the_results": {"notes": ["Charges from +1 to −1 were calculated, in a supercell of 56 atoms whose images lie 10.4 Å apart. There, at one mean-value k-point, away from Γ, VASP relaxed ten defect structures with PBEsol, and then, with r²SCAN, the best at each charge that the defect held. A relaxation stops, often at its first step in the second functional, once it is predicted to gain under 4 meV more in the first or 8 meV in the second, and that gain is counted. One that runs out of steps may have up to 50 meV left. The size correction (after Kumagai and Oba) uses a static permittivity of 16.5 to 18.8 by axis, from our DFT code's perturbation theory with r²SCAN. That functional gives this crystal a direct gap of only 0.40 eV, so the permittivity is a rough one, from a coarse k-mesh that avoids the points of high symmetry. Of three sites it is on the one that is lowest at a charge of −1, by 0.11 and 0.36 eV in PBEsol. Its other charges were started only there, and on another site its levels may differ.", "Aligned by the mean electrostatic potential, HSE06's valence-band top lies 0.21 eV below r²SCAN's, and its conduction-band bottom 0.11 eV above r²SCAN's, whose gap is 0.33 eV with the supercell's settings. Unless it is said below, a deep level stays put while those edges move, so its depth changes by that edge's shift.", "The level (0/−1) is shallow: no deeper state of its hole was found by a search that began in PBEsol, and a hydrogen-like model with a calculated band mass of 0.38 free-electron masses binds it by roughly 0.017 eV.", "At a charge of −1, it has 4 Zn at 2.48 to 2.61 Å, where As had 4 Zn at 2.53 to 2.66 Å.", "The remaining notes are on the crystal's structure and ground state.", "In r²SCAN, a gap as narrow as this crystal's is often half the real one, or less."]}, "run_times": {"this_property": ["Our DFT code, r²SCAN single point (14 atoms, 36 k-points): 15 s on 4 vCPUs (AMD EPYC).", "Our DFT code, HSE06 single point with band energies (14 atoms, 54 k-points, bands at 6 k-points): 5.1 min on 16 vCPUs (AMD EPYC).", "Our DFT code, r²SCAN single point with band energies (14 atoms, 81 k-points, bands at 4 k-points): 19 s on 4 vCPUs (AMD EPYC).", "Our DFT code, r²SCAN DFPT permittivity and Born charges with their ground state (14 atoms, 30 k-points): 3.9 min on 16 vCPUs (AMD EPYC).", "Our DFT code, r²SCAN DFPT Γ-point phonons with their ground state (14 atoms, 30 k-points): 14 min on 16 vCPUs (AMD EPYC).", "pydefect, finite-size charge corrections, 9 runs: 2 s each on 4 vCPUs (Intel Xeon), summing to 18 s.", "Its runs, timed or not, include those on the perfect crystal, and any on an element, but not those behind its hull of competing phases."]}}